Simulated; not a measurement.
{"material": "amorphous Si₅₈B₃₆Zr₆ oxide", "family": "silicate glasses and oxynitrides", "design": {"base": "Si", "second": "B", "second_percent": 36, "third": "Zr", "third_percent": 6, "fourth": null, "fourth_percent": 0, "nitrogen": 0}, "nominal_atomic_percent": {"B": 12.77, "O": 64.54, "Si": 20.57, "Zr": 2.13}, "method": "One cell of this glass, which learned potentials quenched from the melt and DFT then relaxed. One cell's values scatter about the glass's. Springs kept the hot anions from pairing. So fast a quench leaves more disorder than a real glass has, and the composition may really crystallise or unmix. VASP then calculated the cells in r²SCAN+rVV10 at one k-point, without spin. A cell counts as relaxed if no force is over 0.15 eV/Å. A learned potential proposes how the ions follow a strain or a field, and directions in which it slides are pinned. That can leave one cell's modulus a fifth too high. The moduli are Voigt's averages, an upper bound. Neighbours are counted within 1.32 times the cation's usual distance to its three nearest anions, and their means are over the cations. The mean bond length averages each kind of bond's median. The formation energy is from the elements' crystals and molecules, whose runs had their own cutoff and k-meshes, with no correction. The electrons' responses are plain r²SCAN's. The spectrum is of independent electrons on a finer mesh, with the empty bands raised by HSE06's shift. Tauc's line is fitted where α is 30,000 to 100,000 per cm, and no gap is given where it ends well below the cells' lowest transitions. The index is at 633 nm, from ε∞ in a finite field, with that spectrum's dispersion.", "check_against_measurements": {"summary": "Against measurements on dense films and bulk glasses of oxides and oxynitrides, this method's mean error, and its root-mean-square error in a change, were: density 1% low and 5% (45 cases); Young's modulus 18% low and 21% (29 cases); index 1% high and 3% (34 cases); dielectric constant κ 3% low and 37% (76 cases); Tauc gap 13% low and 23% (31 cases, and 1 with no value). Over amorphous materials of all sorts, they were 1% high and 2% for 50 bond lengths, and 1% high and 13% for 53 coordination numbers. No formation energy or thermal conductivity was compared.", "properties": {"density": {"bar": "met", "least_change_taken_as_resolved": "12%"}, "Young's modulus": {"bar": "missed, with an error in a change of 21% (23% among films), against a bar of 11% and 64% for predicting no change", "least_change_taken_as_resolved": "26%"}, "refractive index": {"bar": "missed, with an error in a change of 4.1% among films, against a bar of 3.5% and 19% for predicting no change", "least_change_taken_as_resolved": "7%"}, "dielectric constant κ": {"bar": "missed, with an error in a change of 37% (45% among films), against a bar of 15% and 90% for predicting no change", "least_change_taken_as_resolved": "57%"}, "Tauc gap": {"bar": "missed, with an error in a change of 23%, against a bar of 9% and 39% for predicting no change", "least_change_taken_as_resolved": "26%"}, "mean bond length": {"bar": "missed, with an error in a change of 2.7% among films, against a bar of 2% and 22% for predicting no change", "least_change_taken_as_resolved": "4%"}, "mean coordination number": {"bar": "missed, with an error in a change of 13% (15% among films), against a bar of 10% and 69% for predicting no change", "least_change_taken_as_resolved": "17%"}}}, "atoms_in_the_cell": {"B": 12, "O": 62, "Si": 20, "Zr": 2}, "density_g_per_cm3": 2.211, "youngs_modulus_gpa": 43.935, "mean_coordination": 3.676, "mean_bond_length_angstrom": 1.572, "formation_energy_ev_per_atom": -2.877, "bulk_modulus_gpa": 27.014, "shear_modulus_gpa": 17.875, "failures": [], "structure_from_the_learned_potential": {"cubic_cell_side_angstrom": 11.154, "positions_angstrom": {"B": [[8.944, 8.336, 4.879], [3.292, 5.386, 5.733], [7.947, 4.36, 4.812], [0.296, 0.091, 4.065], [1.872, 1.718, 5.285], [1.583, 3.12, 9.567], [6.484, 4.383, 7.181], [9.485, 2.875, 3.692], [0.631, 3.529, 4.086], [2.535, 9.389, 6.42], [2.272, 5.399, 1.221], [0.306, 1.338, 8.404]], "O": [[7.249, 6.87, 1.973], [8.456, 4.633, 1.255], [5.942, 1.81, 4.866], [6.415, 2.947, 1.408], [4.756, 9.854, 4.137], [1.655, 3.005, 4.806], [4.047, 2.272, 0.418], [2.685, 6.512, 5.295], [0.778, 7.407, 3.687], [9.795, 6.261, 2.699], [1.18, 10.783, 0.498], [7.574, 5.011, 3.688], [4.149, 4.626, 5.004], [1.089, 8.906, 9.905], [3.339, 7.901, 3.11], [5.612, 7.109, 11.039], [8.641, 2.437, 2.724], [8.591, 2.347, 0.045], [8.869, 10.659, 1.725], [5.741, 3.271, 7.287], [7.517, 11.106, 3.887], [3.022, 1.573, 5.992], [10.824, 2.718, 3.538], [3.913, 6.227, 9.233], [1.683, 9.256, 7.454], [0.953, 10.592, 3.061], [5.165, 4.531, 10.845], [5.516, 8.835, 1.842], [8.214, 1.117, 6.139], [1.51, 6.74, 8.333], [3.342, 10.286, 1.946], [2.132, 9.041, 5.161], [6.189, 2.189, 10.085], [8.897, 8.866, 3.617], [3.791, 9.846, 6.644], [7.944, 8.101, 7.82], [8.384, 7.14, 5.181], [1.015, 0.696, 5.057], [10.51, 8.202, 8.116], [1.555, 2.542, 10.803], [2.49, 4.091, 1.595], [1.066, 5.971, 1.536], [8.312, 1.738, 8.657], [9.006, 3.505, 4.823], [9.979, 9.907, 10.698], [6.443, 5.473, 7.952], [1.089, 2.467, 8.487], [3.066, 4.956, 7.044], [6.217, 10.627, 6.134], [5.536, 8.034, 5.937], [9.496, 9.115, 5.869], [3.229, 6.128, 0.589], [9.03, 10.473, 7.996], [2.095, 4.382, 9.429], [0.588, 4.866, 3.905], [2.155, 1.514, 2.013], [10.095, 0.074, 4.083], [7.67, 8.752, 0.263], [7.277, 4.681, 5.988], [10.547, 1.367, 7.388], [7.635, 0.009, 10.57], [0.42, 0.281, 9.251]], "Si": [[5.439, 3.005, 0.106], [9.016, 0.853, 7.504], [6.966, 0.615, 5.242], [9.253, 8.971, 7.475], [8.54, 10.11, 0.242], [4.5, 5.99, 10.725], [0.928, 8.24, 8.443], [0.224, 6.098, 2.918], [2.56, 2.629, 0.92], [2.629, 5.591, 8.485], [2.245, 7.697, 4.291], [1.932, 11.06, 1.877], [5.079, 9.564, 5.696], [0.363, 10.275, 10.382], [7.675, 1.55, 10.111], [8.286, 5.748, 2.418], [6.506, 7.897, 0.978], [8.88, 10.465, 3.316], [4.245, 9.211, 2.747], [8.033, 3.078, 1.371]], "Zr": [[4.543, 2.832, 5.787], [6.999, 6.914, 6.624]]}}, "structure_relaxed_by_dft": {"cubic_cell_side_angstrom": 11.191, "positions_angstrom": {"B": [[8.992, 8.356, 4.826], [3.313, 5.458, 5.802], [7.982, 4.345, 4.799], [0.311, 0.095, 4.096], [1.914, 1.694, 5.299], [1.603, 3.096, 9.608], [6.461, 4.406, 7.127], [9.569, 2.882, 3.686], [0.703, 3.532, 4.098], [2.557, 9.398, 6.504], [2.28, 5.398, 1.27], [0.287, 1.321, 8.45]], "O": [[7.311, 6.886, 1.975], [8.5, 4.642, 1.24], [6.008, 1.888, 4.804], [6.474, 2.948, 1.417], [4.686, 9.977, 4.132], [1.753, 2.989, 4.787], [4.083, 2.311, 0.472], [2.696, 6.577, 5.361], [0.747, 7.427, 3.766], [9.847, 6.223, 2.736], [1.09, 10.816, 0.539], [7.607, 4.994, 3.67], [4.194, 4.712, 5.073], [1.025, 8.917, 9.989], [3.294, 7.966, 3.174], [5.613, 7.137, 11.13], [8.751, 2.446, 2.688], [8.618, 2.346, 0.013], [8.889, 10.742, 1.71], [5.715, 3.286, 7.232], [7.558, 11.147, 3.89], [3.074, 1.521, 5.989], [10.915, 2.731, 3.566], [3.91, 6.239, 9.317], [1.768, 9.228, 7.582], [1.009, 10.624, 3.123], [5.213, 4.558, 10.908], [5.518, 8.815, 1.932], [8.244, 1.14, 6.133], [1.478, 6.727, 8.462], [3.322, 10.275, 1.883], [2.083, 9.082, 5.256], [6.202, 2.221, 10.124], [8.951, 8.917, 3.573], [3.821, 9.858, 6.677], [7.988, 8.084, 7.744], [8.398, 7.166, 5.107], [0.992, 0.721, 5.103], [10.561, 8.245, 8.106], [1.593, 2.512, 10.844], [2.449, 4.075, 1.626], [1.096, 6.006, 1.603], [8.302, 1.697, 8.668], [9.056, 3.504, 4.809], [9.947, 9.952, 10.709], [6.379, 5.522, 7.864], [1.069, 2.454, 8.536], [3.064, 5.02, 7.103], [6.192, 10.754, 6.107], [5.596, 8.137, 5.844], [9.57, 9.099, 5.832], [3.256, 6.106, 0.643], [9.026, 10.479, 7.945], [2.131, 4.352, 9.473], [0.648, 4.875, 3.948], [2.179, 1.487, 2.017], [10.142, 0.086, 4.063], [7.645, 8.816, 0.311], [7.302, 4.666, 5.965], [10.559, 1.354, 7.435], [7.609, 0.019, 10.611], [0.403, 0.256, 9.29]], "Si": [[5.475, 3.029, 0.131], [9.025, 0.841, 7.505], [6.996, 0.667, 5.218], [9.297, 8.976, 7.436], [8.524, 10.165, 0.245], [4.516, 6.006, 10.802], [0.925, 8.243, 8.524], [0.24, 6.11, 2.978], [2.573, 2.62, 0.94], [2.629, 5.599, 8.562], [2.212, 7.753, 4.366], [1.919, 11.074, 1.879], [5.079, 9.662, 5.676], [0.309, 10.303, 10.434], [7.676, 1.554, 10.13], [8.332, 5.749, 2.417], [6.515, 7.92, 1.03], [8.922, 10.522, 3.299], [4.214, 9.25, 2.765], [8.096, 3.081, 1.356]], "Zr": [[4.544, 2.846, 5.714], [6.999, 6.943, 6.535]]}}, "run_times": ["melt and quench on the learned potential PET-MAD-S 1.6 (with VASP's single points, to correct its pressure), 6 runs (96 to 104 atoms): 6,423 to 8,029 s each on 4 vCPUs (AMD EPYC).", "r²SCAN+rVV10 relaxation in VASP, 6 runs (96 to 104 atoms): 224 to 1,095 s each on 16 vCPUs (AMD EPYC, Intel Xeon).", "r²SCAN response to a field in VASP, 4 runs (96 to 104 atoms): 953 to 1,953 s each on 16 vCPUs (AMD EPYC, Intel Xeon).", "r²SCAN response to a field in VASP (again, by damped steps, as the Born charges had missed their sum rule), 4 runs (96 to 104 atoms): 841 to 2,692 s each on 16 vCPUs (AMD EPYC, Intel Xeon).", "r²SCAN+rVV10 force constants in VASP, 4 runs (96 to 104 atoms): 368 to 4,796 s each on 16 vCPUs (AMD EPYC, Intel Xeon).", "r²SCAN+rVV10 elastic constants in VASP, 6 runs (96 to 104 atoms): 747 to 1,231 s each on 16 vCPUs (AMD EPYC).", "HSE06 levels in VASP, 4 runs (96 to 104 atoms): 94 to 221 s each on 16 vCPUs (AMD EPYC, Intel Xeon).", "r²SCAN optical spectrum in VASP, 4 runs (96 to 104 atoms): 327 to 722 s each on 16 vCPUs (AMD EPYC, Intel Xeon)."]}